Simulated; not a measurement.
{"material": "amorphous SiO₂/largely crystalline HfO₂ with an oxide layer of 75% Be and 25% Th", "family": "dipole layers between amorphous silica and largely crystalline hafnia", "design": {"dopant": "Be", "codopant": "Th", "share": 25}, "added_cations_1e14_per_cm2": {"Be": 5.44, "Th": 1.81}, "method": "Learned potentials made this structure. NEP89 quenched the two films, and PET-MAD relaxed them, and then, with every mass set to 25 u, melted the middle of the stack at 5000 K, held it at 3200 K for 4.5 ps, cooled it to 1400 K in 9 ps and then to 100 K, and relaxed it. r²SCAN at 500 eV (PAW, Γ point, dipole correction) then relaxed it for up to 12 steps, towards 0.12 eV/Å. Atoms tagged 0 stayed where the potentials put them, and those tagged 2 moved as one body. The undoped stacks' and crystalline oxides' values were calculated beforehand in the DFT code, with the same PAW files. A threshold shift is the vacuum step of a blank, which is the same stack with a layer of HfO₂, less this stack's.", "check_against_measurements": "This method missed its check: for six elements, differences between mean shifts were 0.32 V off, where 0.25 was allowed and predicting no change gives 0.44. That supports a large change's direction, and not its size. The other quantities are unchecked. No measured shift was compared for Be. No measured shift was compared for Th.", "limits": "There is no silicon channel, gate metal or fixed charge, and the layer was put at the interface by hand. The potentials have no explicit long-range electrostatics. PET-MAD's energies favour large dipoles more than r²SCAN's do, so it probably exaggerates differences between layers. The slab's free faces can set its gap. The melt's height is fixed by an assumed volume for each oxide, which the added thickness mostly repeats.", "note": "This is one small glass. Its step scatters from glass to glass by 0.6 to 1.2 V, depending on the layer, so only the mean of many is a prediction. A state's shares are as the DFT code divides it among the atoms, and another division would give other shares.", "zero_of_the_shifts": "The blank only adds HfO₂ to HfO₂, which should shift nothing, yet its vacuum step lies 0.26 ± 0.05 V from that of the stack with no layer, for an unknown cause. So the zero of these shifts is unsure by about that much, and those from the blank were mostly more negative than the measured ones. This layer's mean shift is negative from the blank and positive from the stack with no layer, so the calculation doesn't show which way it moves a threshold.", "threshold_shift_of_all_cells_V": {"mean": -0.109, "standard_error": 0.065, "cells": 127, "mean_from_the_stack_with_no_layer": 0.157}, "r2SCAN": {"vacuum_step_hafnia_less_silica_eV": -0.795, "slab_gap_eV": 4.406, "highest_filled_state_shares": {"O": 0.95, "Si": 0.0, "Hf": 0.04, "Be": 0.0, "Th": 0.0}, "lowest_empty_state_shares": {"O": 0.52, "Si": 0.1, "Hf": 0.2, "Be": 0.06, "Th": 0.13}, "threshold_shift_V": -0.307, "largest_force_left_eV_per_angstrom": 0.084, "dopants": {"Be": {"effective_coordination_number": 3.25, "oxygen_bond_angstrom": 1.595, "share_of_its_oxygens_on_Si": 0.28, "share_of_its_oxygens_on_Hf": 0.67}, "Th": {"effective_coordination_number": 5.51, "oxygen_bond_angstrom": 2.353, "share_of_its_oxygens_on_Si": 0.25, "share_of_its_oxygens_on_Hf": 0.75}}, "Si_O_Si_bridges": 43, "oxygens_on_one_Si": 9, "O_O_bonds": 0}, "structure_from_the_learned_potentials": {"cell_angstrom": [10.5, 10.5, 28.0], "elements": "O Si O Si O O Si Si O Si O Si O O O O Si O O O O Si Si O O O Si O O O O O Si O O O O Si O O O O Si O O Si Si Si O O O Si O O Si O O O O O O Si Si O O O O O Si Si Si Si O O O O O Hf O Hf O Hf O O O O Hf O O O Hf O O O Hf Hf O O O O O Hf O O O Hf O O O O O Hf Hf Hf Hf Hf Hf O O Hf O O O O Hf Hf O Hf O O Hf O Hf O O O O Hf Hf Hf O O O O Be Be Th O Th O O O O O O O Be Be Be O O Be", "tags": "110001111000001110101000011001101010100010010100000011001001111111111100121211121111221212211211111221221222122112122122212212122222111122121211111111111111111111", "positions_angstrom": [[8.69, 10.16, 14.868], [7.255, 3.543, 10.705], [5.775, 4.204, 5.506], [0.482, 7.724, 6.149], [7.397, 4.171, 7.516], [2.825, 3.664, 9.894], [5.693, 10.042, 11.106], [6.115, 6.675, 14.975], [6.26, 3.462, 11.982], [7.151, 4.893, 6.069], [1.87, 5.605, 8.384], [2.647, 4.184, 8.395], [4.549, 8.046, 6.407], [10.038, 4.964, 7.38], [3.535, 2.817, 12.246], [6.801, 2.514, 9.56], [6.6, 6.429, 9.646], [0.224, 9.252, 5.605], [8.752, 3.142, 11.178], [6.677, 8.81, 7.52], [5.318, 0.949, 11.694], [1.114, 0.074, 6.057], [10.056, 5.0, 5.749], [2.691, 8.866, 8.31], [0.391, 0.531, 7.426], [0.589, 7.317, 11.822], [2.332, 3.454, 11.426], [0.072, 7.45, 7.725], [1.223, 1.496, 5.276], [10.15, 5.992, 9.922], [0.814, 9.798, 13.374], [8.544, 4.627, 5.245], [3.002, 8.705, 9.905], [0.797, 4.043, 5.269], [1.842, 9.414, 10.86], [3.434, 2.932, 5.56], [6.849, 10.039, 9.935], [5.918, 7.465, 7.038], [4.088, 4.281, 7.659], [10.306, 6.548, 5.267], [5.759, 0.03, 15.24], [8.363, 1.619, 7.61], [0.286, 5.98, 8.405], [0.888, 2.706, 11.406], [2.669, 10.062, 6.111], [6.986, 7.631, 12.202], [9.507, 0.617, 8.233], [7.537, 9.067, 8.866], [5.611, 6.534, 8.33], [2.092, 7.518, 6.097], [8.942, 9.605, 8.338], [4.738, 3.371, 6.463], [9.557, 1.082, 12.462], [9.868, 1.203, 9.741], [7.131, 2.637, 8.0], [1.788, 3.089, 7.522], [4.617, 6.992, 14.452], [5.706, 2.26, 7.233], [6.842, 6.506, 6.101], [2.565, 7.751, 12.869], [6.011, 6.884, 11.1], [9.922, 1.963, 11.191], [2.189, 6.577, 11.736], [7.272, 5.011, 10.008], [2.108, 5.034, 11.996], [2.886, 7.114, 10.385], [2.841, 9.65, 14.863], [4.417, 9.308, 10.354], [1.359, 8.834, 12.296], [9.633, 6.455, 11.423], [1.808, 2.898, 5.885], [3.081, 8.616, 6.745], [10.232, 7.612, 15.881], [2.059, 9.021, 22.751], [9.072, 2.715, 18.932], [5.559, 9.019, 22.747], [7.053, 6.829, 13.615], [0.329, 6.718, 18.661], [5.667, 7.968, 18.706], [3.81, 2.621, 22.313], [1.701, 5.981, 15.194], [3.846, 1.521, 18.66], [7.765, 7.512, 9.316], [2.205, 2.622, 18.296], [3.812, 4.091, 20.922], [7.311, 4.09, 20.931], [5.659, 4.147, 17.263], [2.068, 6.578, 22.696], [0.33, 5.327, 17.216], [0.309, 4.094, 20.935], [7.308, 2.617, 22.318], [7.426, 10.42, 17.067], [5.632, 0.146, 19.009], [9.058, 6.577, 22.703], [3.78, 6.659, 18.536], [0.225, 1.445, 18.55], [8.97, 7.931, 18.237], [9.104, 5.472, 19.144], [2.079, 5.632, 19.148], [2.063, 3.77, 22.743], [7.313, 1.365, 20.732], [5.578, 9.346, 17.224], [3.817, 6.619, 20.737], [0.302, 1.368, 20.737], [0.049, 2.657, 16.885], [5.562, 5.208, 21.219], [0.307, 9.339, 20.937], [7.312, 6.617, 20.74], [6.606, 7.706, 16.162], [3.808, 9.339, 20.93], [9.057, 3.768, 22.751], [9.073, 4.097, 17.45], [3.975, 0.895, 15.339], [3.81, 7.87, 22.324], [2.935, 7.598, 15.161], [0.309, 7.873, 22.331], [9.059, 5.209, 21.227], [1.77, 8.076, 18.365], [5.56, 1.325, 22.683], [7.309, 7.869, 22.327], [3.808, 1.364, 20.731], [0.409, 10.218, 17.242], [7.311, 9.337, 20.933], [5.561, 6.575, 22.697], [9.311, 9.181, 16.546], [0.308, 2.621, 22.321], [3.891, 0.139, 17.159], [5.56, 10.453, 21.214], [0.311, 6.62, 20.745], [9.057, 9.02, 22.755], [2.058, 10.456, 21.22], [5.557, 3.767, 22.744], [7.333, 6.798, 18.655], [4.243, 2.693, 16.268], [5.487, 2.694, 18.695], [6.202, 5.035, 15.202], [2.057, 1.329, 22.688], [9.058, 10.457, 21.221], [7.397, 1.441, 18.566], [2.062, 5.21, 21.221], [7.791, 1.854, 14.371], [9.055, 1.326, 22.694], [9.075, 0.252, 19.095], [5.482, 5.435, 19.034], [4.995, 2.41, 11.936], [7.317, 0.47, 15.33], [2.021, 3.743, 16.307], [6.342, 9.11, 12.299], [7.982, 4.038, 13.902], [7.378, 5.318, 17.368], [8.547, 7.644, 11.676], [9.409, 4.785, 15.334], [2.071, 1.565, 14.866], [3.894, 7.953, 16.88], [7.384, 2.845, 16.983], [9.328, 5.306, 12.457], [0.102, 6.081, 15.705], [8.825, 0.8, 13.763], [1.668, 0.113, 14.404], [2.024, 0.188, 19.116], [3.828, 5.186, 17.099], [1.554, 9.561, 18.146]]}, "structure_after_r2SCAN": {"cell_angstrom": [10.5, 10.5, 28.0], "elements": "O Si O Si O O Si Si O Si O Si O O O O Si O O O O Si Si O O O Si O O O O O Si O O O O Si O O O O Si O O Si Si Si O O O Si O O Si O O O O O O Si Si O O O O O Si Si Si Si O O O O O Hf O Hf O Hf O O O O Hf O O O Hf O O O Hf Hf O O O O O Hf O O O Hf O O O O O Hf Hf Hf Hf Hf Hf O O Hf O O O O Hf Hf O Hf O O Hf O Hf O O O O Hf Hf Hf O O O O Be Be Th O Th O O O O O O O Be Be Be O O Be", "tags": "110001111000001110101000011001101010100010010100000011001001111111111100121211121111221212211211111221221222122112122122212212122222111122121211111111111111111111", "positions_angstrom": [[8.873, 10.044, 14.65], [7.303, 3.544, 10.697], [5.775, 4.204, 5.506], [0.482, 7.724, 6.149], [7.397, 4.171, 7.516], [2.876, 3.66, 9.877], [5.711, 10.052, 11.099], [6.265, 6.657, 14.866], [6.329, 3.438, 11.981], [7.151, 4.893, 6.069], [1.87, 5.605, 8.384], [2.647, 4.184, 8.395], [4.549, 8.046, 6.407], [10.038, 4.964, 7.38], [3.604, 2.878, 12.229], [6.819, 2.517, 9.561], [6.619, 6.425, 9.635], [0.224, 9.252, 5.605], [8.81, 3.148, 11.146], [6.677, 8.81, 7.52], [5.32, 0.951, 11.708], [1.114, 0.074, 6.057], [10.056, 5.0, 5.749], [2.691, 8.866, 8.31], [0.391, 0.531, 7.426], [0.642, 7.357, 11.817], [2.389, 3.487, 11.41], [0.072, 7.45, 7.725], [1.223, 1.496, 5.276], [10.181, 6.013, 9.914], [0.955, 9.872, 13.371], [8.544, 4.627, 5.245], [3.031, 8.716, 9.894], [0.797, 4.043, 5.269], [1.883, 9.44, 10.841], [3.434, 2.932, 5.56], [6.863, 10.058, 9.924], [5.918, 7.465, 7.038], [4.088, 4.281, 7.659], [10.306, 6.548, 5.267], [5.993, -0.052, 15.095], [8.363, 1.619, 7.61], [0.286, 5.98, 8.405], [0.94, 2.75, 11.382], [2.669, 10.062, 6.111], [7.057, 7.662, 12.153], [9.507, 0.617, 8.233], [7.537, 9.067, 8.866], [5.611, 6.534, 8.33], [2.092, 7.518, 6.097], [8.942, 9.605, 8.338], [4.738, 3.371, 6.463], [9.674, 1.015, 12.323], [9.932, 1.249, 9.68], [7.131, 2.637, 8.0], [1.788, 3.089, 7.522], [4.78, 6.997, 14.324], [5.706, 2.26, 7.233], [6.842, 6.506, 6.101], [2.643, 7.778, 12.826], [6.054, 6.9, 11.088], [9.998, 1.986, 11.125], [2.233, 6.605, 11.713], [7.296, 5.01, 10.002], [2.146, 5.061, 11.958], [2.919, 7.124, 10.352], [3.066, 9.657, 14.731], [4.451, 9.313, 10.332], [1.434, 8.873, 12.292], [9.686, 6.506, 11.405], [1.808, 2.898, 5.885], [3.081, 8.616, 6.745], [10.602, 7.644, 15.616], [2.383, 9.066, 22.517], [9.388, 2.741, 18.72], [5.883, 9.064, 22.513], [7.21, 6.85, 13.536], [0.638, 6.76, 18.441], [5.97, 7.998, 18.567], [4.134, 2.666, 22.079], [1.98, 5.922, 15.002], [4.165, 1.571, 18.412], [7.778, 7.505, 9.284], [2.492, 2.662, 18.126], [4.136, 4.136, 20.688], [7.636, 4.135, 20.697], [5.968, 4.148, 17.105], [2.392, 6.623, 22.461], [0.619, 5.368, 17.011], [0.633, 4.139, 20.7], [7.633, 2.662, 22.083], [7.728, 10.427, 16.86], [5.937, 0.186, 18.781], [9.383, 6.622, 22.468], [4.114, 6.658, 18.33], [0.558, 1.486, 18.324], [9.273, 7.953, 17.959], [9.409, 5.524, 18.917], [2.392, 5.691, 18.915], [2.387, 3.815, 22.509], [7.638, 1.41, 20.497], [5.844, 9.358, 17.075], [4.142, 6.664, 20.503], [0.626, 1.413, 20.502], [0.367, 2.707, 16.675], [5.886, 5.253, 20.985], [0.631, 9.384, 20.703], [7.636, 6.662, 20.506], [6.807, 7.628, 16.07], [4.132, 9.384, 20.696], [9.382, 3.813, 22.517], [9.384, 4.135, 17.26], [4.233, 0.85, 15.173], [4.135, 7.915, 22.09], [3.112, 7.613, 15.073], [0.633, 7.918, 22.096], [9.384, 5.254, 20.993], [1.999, 8.137, 18.028], [5.885, 1.37, 22.449], [7.634, 7.914, 22.093], [4.132, 1.409, 20.497], [0.742, 10.297, 16.935], [7.636, 9.382, 20.698], [5.885, 6.62, 22.462], [9.657, 9.198, 16.321], [0.632, 2.666, 22.087], [4.135, 0.1, 16.991], [5.884, 10.498, 20.98], [0.636, 6.665, 20.511], [9.382, 9.065, 22.521], [2.382, 10.501, 20.986], [5.881, 3.812, 22.51], [7.632, 6.832, 18.408], [4.525, 2.613, 16.205], [5.835, 2.716, 18.537], [6.37, 5.013, 15.058], [2.382, 1.374, 22.454], [9.382, 10.502, 20.986], [7.72, 1.459, 18.341], [2.387, 5.255, 20.987], [7.977, 1.766, 14.251], [9.38, 1.371, 22.46], [9.41, 0.268, 18.847], [5.812, 5.462, 18.812], [5.05, 2.434, 11.923], [7.547, 0.384, 15.191], [2.324, 3.77, 16.118], [6.384, 9.124, 12.274], [8.162, 3.978, 13.863], [7.684, 5.318, 17.158], [8.609, 7.708, 11.605], [9.686, 4.808, 15.149], [2.355, 1.594, 14.734], [4.184, 7.966, 16.723], [7.7, 2.87, 16.754], [9.384, 5.335, 12.401], [0.387, 6.074, 15.497], [8.967, 0.718, 13.614], [1.894, 0.15, 14.346], [2.322, 0.211, 18.88], [4.144, 5.182, 16.904], [1.88, 9.635, 17.847]]}, "run_times": ["melt and quench of 2 cells with the learned potential PET-MAD, 64 runs (162 atoms): 2,350 to 7,315 s each on 4 vCPUs (AMD EPYC, Intel Xeon).", "r²SCAN relaxation, 128 runs (162 atoms): 141 to 1,270 s each on 16 vCPUs (AMD EPYC, Intel Xeon).", "HSE06 single point, 4 runs (162 atoms): 645 to 1,052 s each on 16 vCPUs (AMD EPYC, Intel Xeon)."]}